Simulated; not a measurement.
{"formula": "CsTbP4O12", "space_group": "P2_1", "property": "Bader charges", "method": {"name": "r²SCAN, with Bader's analysis of the density", "program": "our DFT code", "known_error": "In our tests on ten compounds of lanthanides with 4f in the core, our DFT code's charge on the lanthanide was 0.03 to 0.08 e higher than VASP's, and no other element's differed by more."}, "notes": ["Sites are numbered by element in the order of the structure's list, and are given only where an element's atoms differ by 0.05 e or more.", "A Bader charge is not an oxidation state: in a salt it's usually smaller, and in an alloy it also counts how the atoms share the space.", "Our own script averages the atoms' charges, and gives any maximum of the density on a bond between two like atoms of a non-metal or metalloid to those atoms.", "The remaining notes are on the crystal's structure and ground state.", "Tb is calculated as trivalent, with its 4f electrons held in the core, so their moment and levels are left out. Its PAW file is pslibrary's, regenerated with an added f projector that was set by agreement with VASP.", "Tb's filled 4f level can really lie above the anions' bands, and narrow the gap greatly.", "The gap in r²SCAN is usually too narrow, unless a real 4f level lies inside it."], "values": {"mean_charges_e": {"Cs": 0.93, "Tb": 2.4, "P": 3.87, "O": -1.57}, "charges_of_unlike_sites_e": {"O1": -1.55, "O2": -1.55, "O3": -1.54, "O4": -1.61, "O5": -1.61, "O6": -1.62, "O7": -1.55, "O8": -1.55, "O9": -1.54, "O10": -1.54, "O11": -1.55, "O12": -1.61}, "mean_basin_volumes_Å3": {"Cs": 36.5, "Tb": 13.6, "P": 2.9, "O": 16.4}}, "structure": {"cell": {"a": 7.035, "b": 9.087, "c": 8.718, "beta": 100.08}, "sites": [["Cs", "2a", 0.1712, -0.0048, 0.1777], ["Tb", "2a", 0.3006, 0.1597, 0.6971], ["P", "2a", 0.1423, 0.5268, 0.5396], ["P", "2a", 0.1876, 0.5861, 0.2232], ["P", "2a", 0.4177, 0.3875, 0.0667], ["P", "2a", 0.4429, 0.7689, 0.6225], ["O", "2a", 0.0176, 0.1344, 0.8186], ["O", "2a", 0.0461, 0.1041, 0.4966], ["O", "2a", 0.156, 0.3893, 0.6322], ["O", "2a", 0.2187, 0.4916, 0.381], ["O", "2a", 0.2188, 0.4625, 0.0987], ["O", "2a", 0.2931, 0.6393, 0.6346], ["O", "2a", 0.3465, 0.6959, 0.2364], ["O", "2a", 0.3473, 0.9143, 0.5919], ["O", "2a", 0.3691, 0.3142, 0.9143], ["O", "2a", 0.4173, 0.2158, 0.4742], ["O", "2a", 0.4205, 0.9955, 0.905], ["O", "2a", 0.4484, 0.2623, 0.1981]], "relaxed_in": "r²SCAN", "starting_structure": "a measured one from the Crystallography Open Database"}, "ground_state": {"method": "r²SCAN", "program": "our DFT code", "energy_above_hull_meV_per_atom": 0, "magnetic_order_without_4f_moments": "none"}, "notes_on_the_results": {"notes": ["The basins leave out 6% of the cell, where the density is under 0.001 electrons per bohr³."]}, "run_times": {"this_property": ["Our DFT code, r²SCAN single point with Bader charges (36 atoms, 72 k-points): 44 s on 16 vCPUs (AMD EPYC)."]}}